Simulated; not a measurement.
{"formula": "MgVRuIr", "space_group": "F-43m", "property": "Mössbauer parameters", "of": {"nucleus": "99Ru"}, "method": {"name": "r²SCAN", "program": "dft", "known_error": "In our tests its isomer shifts missed 11 measured ones by 0.06 mm/s on average, of a range of 1.9."}, "notes": ["The parameters are for atoms at rest. Velocities are for the γ ray of 89.4 keV.", "The isomer shift is against Ru metal, from the density at the nucleus by a straight line that is fitted to the measured shifts of 11 sites. Four of those are complex ions, which we calculated in salts of our own choice.", "The values leave out spin–orbit coupling."], "structure": {"cell": {"a": 6.048}, "sites": [["Mg", "4a", 0, 0, 0], ["V", "4b", 0.5, 0.5, 0.5], ["Ru", "4c", 0.25, 0.25, 0.25], ["Ir", "4d", 0.75, 0.75, 0.75]], "relaxed_in": "r²SCAN", "starting_structure": "a calculated one from the Open Quantum Materials Database"}, "values": {"sites": {"Ru": {"isomer_shift_mm_per_s": -0.22, "quadrupole_coupling_mm_per_s": 0}}}, "ground_state": {"method": "r²SCAN", "program": "dft", "energy_above_hull_meV_per_atom": 0, "magnetic_order": "none"}, "notes_on_the_results": {"notes": ["By Löwdin's projections, Ru's d orbitals hold 7.62 electrons. These counts move charge from anions to cations, so they compare only between sites with like neighbours, and to about 0.03 electron."]}, "run_times": {"this_property": ["r²SCAN single point with electric field gradients, 2 runs (4 atoms): 18 s (19×19×19 k-mesh) and 38 s (26×26×26 k-mesh) on 4 vCPUs (AMD EPYC).", "r²SCAN single point (4 atoms, 16×16×16 k-mesh): 15 s on 4 vCPUs (AMD EPYC).", "Together these used 4.7 vCPU-minutes."]}}